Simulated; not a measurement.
{"formula": "SrCa2Mg2Ga2", "space_group": "R-3m", "property": "electric field gradients and quadrupole couplings", "method": {"name": "r²SCAN", "program": "dft", "known_error": "In our tests on 74 crystals, 83 quadrupole couplings of various elements lay typically 10% from the measured ones, and within 25% four times in five, though small ones can be far off."}, "notes": ["The gradients are for atoms at rest. Vzz is the tensor's principal value of largest size. A coupling is the size of eQVzz/h, for the isotope's tabulated quadrupole moment Q (Stone, IAEA, INDC(NDS)-0833, 2021)."], "caution": "Some of these results are doubtful; see the notes after them.", "values": {"sites": {"Sr": {"Vzz_1e21_V_per_m2": -1.82, "asymmetry": 0.0, "isotope": "87Sr", "quadrupole_coupling_size_MHz": 13.4, "highest_NQR_line_MHz": 2.23}, "Ca": {"Vzz_1e21_V_per_m2": 0.14, "asymmetry": 0.0, "isotope": "43Ca", "quadrupole_coupling_size_MHz": 0.135, "highest_NQR_line_MHz": 0.029}, "Mg": {"Vzz_1e21_V_per_m2": 2.75, "asymmetry": 0.0, "isotope": "25Mg", "quadrupole_coupling_size_MHz": 13.2, "highest_NQR_line_MHz": 3.97}, "Ga": {"Vzz_1e21_V_per_m2": 2.61, "asymmetry": 0.0, "Vzz_axis": "along c", "isotope": "69Ga", "quadrupole_coupling_size_MHz": 10.8, "highest_NQR_line_MHz": 5.41}}}, "structure": {"cell": {"a": 4.875, "c": 28.958}, "sites": [["Sr", "3a", 0, 0, 0], ["Ca", "6c", 0, 0, 0.1308], ["Mg", "6c", 0, 0, 0.4095], ["Ga", "6c", 0, 0, 0.25]], "relaxed_in": "r²SCAN", "starting_structure": "a calculated one from the Alexandria database"}, "ground_state": {"method": "r²SCAN", "program": "dft", "energy_above_hull_meV_per_atom": 46, "magnetic_order": "none"}, "notes_on_the_results": {"notes": ["By Löwdin's projections, Ga's p orbital along the axis of Vzz holds 1.12 electrons, and the two across it 1.13 each on average. These counts move charge from anions to cations, so they compare only between sites with like neighbours, and to about 0.03 electron. In our tests an imbalance of under 0.2 electron followed the gradient poorly.", "At Sr, Ca and Mg, a coarser mesh of k-points may change the gradient by up to a quarter, or by 0.04 × 10²¹ V/m² where it is small."]}, "run_times": {"this_property": ["r²SCAN single point with electric field gradients, 2 runs (7 atoms): 8 s (1,323 k-points) and 14 s (2,646 k-points) on 16 vCPUs (AMD EPYC).", "r²SCAN single point (7 atoms, 500 k-points): 15 s on 4 vCPUs (AMD EPYC).", "Together these used 6.9 vCPU-minutes."]}}